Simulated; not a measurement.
{"formula": "Y3Ni2In3", "space_group": "P-62m", "property": "Bader charges", "method": {"name": "r²SCAN, with Bader's analysis of the density", "program": "our DFT code", "known_error": "In our tests on over 100 crystals, our DFT code's and VASP's mean charges of an element differed by 0.01 e in the median, and by about 0.3 e at most, in perchlorates, where our DFT code's match a calculation with all the electrons."}, "notes": ["A Bader charge is not an oxidation state: in a salt it's usually smaller, and in an alloy it also counts how the atoms share the space.", "Our own script averages the atoms' charges, and gives any maximum of the density on a bond between two like atoms of a non-metal or metalloid to those atoms.", "Electrons between the atoms, as in an electride, count as an atom's unless the density has a maximum there."], "structure": {"cell": {"a": 7.466, "c": 3.646}, "sites": [["Y", "3f", 0.4199, 0, 0], ["Ni", "2d", "1/3", "2/3", 0.5], ["In", "3g", 0.7617, 0, 0.5]], "relaxed_in": "r²SCAN", "starting_structure": "a calculated one from the Alexandria database"}, "values": {"mean_charges_e": {"Y": 1.56, "Ni": -1.27, "In": -0.71}, "mean_basin_volumes_Å3": {"Y": 16.1, "Ni": 21.4, "In": 28.3}}, "ground_state": {"method": "r²SCAN", "program": "our DFT code", "energy_above_hull_meV_per_atom": 48, "magnetic_order": "none"}, "run_times": {"this_property": ["Our DFT code, r²SCAN single point with Bader charges (8 atoms, 686 k-points): 27 s on 4 vCPUs (AMD EPYC)."]}}